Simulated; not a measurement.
{"formula": "Sc2CrInC", "space_group": "P4/mmm", "property": "altermagnetism and spin splitting", "method": {"name": "r²SCAN", "program": "dft", "known_error": "Its classing of a given order agreed with a second analysis for all 137 antiferromagnets in our tests, so it is as sure as the calculated order and structure."}, "notes": ["In the calculated order, spins are opposed in all of the Cr–Cr pairs at 4.13 Å and in none at 4.53 Å. The real crystal's pattern can be another.", "The remaining notes are on the crystal's structure and ground state.", "r²SCAN puts the magnetic metals Cr, Fe and Co too low in energy beside many of their compounds, so one that has been made can seem unstable, most of all where that element is among its competing phases.", "r²SCAN can give a metal moments that are too large, or that the real one lacks, and can choose the wrong order."], "values": {"is_altermagnet": false, "largest_spin_moment_within_a_sphere_μB": 2.58}, "structure": {"cell": {"a": 4.531, "c": 4.129}, "sites": [["Sc", "2e", 0, 0.5, 0.5], ["Cr", "1a", 0, 0, 0], ["In", "1c", 0.5, 0.5, 0], ["C", "1b", 0, 0, 0.5]], "relaxed_in": "r²SCAN", "starting_structure": "a calculated one from the Alexandria database"}, "ground_state": {"method": "r²SCAN", "program": "dft", "energy_above_hull_meV_per_atom": 28, "magnetic_order": "antiferromagnetic"}, "notes_on_the_results": {"notes": ["It isn't an altermagnet, since a translation takes one spin's atoms to the other's, which makes the two spins' bands the same at every k-point. None of the orders that were searched is one."]}}